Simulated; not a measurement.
{"formula": "Sr4Fe3RuO12", "space_group": "P4/mmm", "property": "magnetic ground state among collinear orders", "method": {"name": "r²SCAN+U (U = 2.5 eV on Fe)", "program": "dft", "known_error": "On oxides and halides with a U in our tests, it told rightly whether a magnet has a net moment or is an antiferromagnet in 158 of 184, missed measured ordered moments by 0.3 μB on average, and gave an order to 10 of 11 that really have none. Its competing phases and elements may have used any of our builds. Put on one zero, their energies agreed within 0.13 meV per atom in nine of ten, but about one magnetic run in fifty ended in another state."}, "notes": ["The moments are spins alone, and a site's is that within a sphere whose radius is about 0.4 of its atom's shortest bond. That holds only a third to three quarters of a 4d or 5d ion's spin.", "A label such as Fe1 counts that element's sites, in the structure's order.", "Moments that are too large can reverse the polarisation's sign, as they do in iron."], "caution": "Some of these results are doubtful; see the notes after them.", "values": {"magnetic_order": "ferrimagnetic", "kind_of_order_is_decided_in_this_method": true, "net_moment_μB_per_formula_unit": 10.12, "magnetisation_T": 0.5, "site_moments_μB": {"Fe1": 3.24, "Fe2": 3.87, "Fe3": 3.77, "Ru": -1.36, "O1": 0.07, "O2": -0.04, "O3": 0.07, "O4": -0.04}, "spin_polarisation_at_fermi_level_percent": -21, "list_of_orders": [{"order": "the ground state's order (spins opposed in none of the Fe1–Fe2 pairs at 3.89 Å, all of the Fe3–Ru pairs at 3.89 Å, none of the Fe1–Fe3 pairs at 3.89 Å and all of the Fe2–Ru pairs at 3.89 Å)", "energy_meV_per_magnetic_atom": -35}, {"order": "spins opposed in half of the Fe1–Fe2 pairs at 3.89 Å, half of the Fe3–Ru pairs at 3.89 Å, none of the Fe1–Fe3 pairs at 3.89 Å and all of the Fe2–Ru pairs at 3.89 Å", "energy_meV_per_magnetic_atom": -13.9}, {"order": "spins opposed in none of the Fe1–Fe2 pairs at 3.89 Å, all of the Fe3–Ru pairs at 3.89 Å, half of the Fe1–Fe3 pairs at 3.89 Å and half of the Fe2–Ru pairs at 3.89 Å", "energy_meV_per_magnetic_atom": -9.6}, {"order": "parallel spins", "energy_meV_per_magnetic_atom": 0}, {"order": "spins opposed in all of the Fe1–Fe2 pairs at 3.89 Å, all of the Fe3–Ru pairs at 3.89 Å, all of the Fe1–Fe3 pairs at 3.89 Å and all of the Fe2–Ru pairs at 3.89 Å", "energy_meV_per_magnetic_atom": 130}]}, "structure": {"cell": {"a": 5.499, "c": 7.768}, "sites": [["Sr", "4i", 0, 0.5, 0.2433], ["Fe", "1a", 0, 0, 0], ["Fe", "1b", 0, 0, 0.5], ["Fe", "1c", 0.5, 0.5, 0], ["Ru", "1d", 0.5, 0.5, 0.5], ["O", "2g", 0, 0, 0.2429], ["O", "2h", 0.5, 0.5, 0.2512], ["O", "4j", 0.2465, 0.2465, 0], ["O", "4k", 0.2527, 0.2527, 0.5]], "relaxed_in": "r²SCAN+U (U = 2.5 eV on Fe)", "starting_structure": "a guess, made by putting other elements into another crystal's structure, and relaxing or resizing it with learned potentials"}, "ground_state": {"method": "r²SCAN+U", "program": "dft", "energy_above_hull_meV_per_atom": 7}, "notes_on_the_results": {"notes": ["By their coarse meshes of k-points, the list's energies can be several meV off.", "The polarisation is averaged over about 0.1 eV, and is negative since it favours the minority spin.", "Spins are opposed in all of the Fe3–Ru pairs at 3.88 Å and in none of the Fe1–Fe3 pairs at 3.89 Å. The pairs that O bridges at over 140° are Fe–O–Fe at 3.89 Å (180°), all parallel; and Fe–O–Ru at 3.89 Å (180°), all opposed.", "This is the lowest state found from 23 collinear starts. The list's distances and energies, per Fe or Ru atom, are from rougher runs with fewer k-points, on the structure relaxed from parallel spins. With the two compared states relaxed and with the full k-points, this state lies 36 meV per Fe or Ru atom below parallel spins. The list leaves out further states, from −5.1 up.", "The Fe ions lie on a symmetry axis and, by a rough count from the net moment, may have their d level partly filled, and no run started from a Jahn–Teller distortion that alternates from ion to ion. So r²SCAN+U could have missed a gap that needs such a distortion, or an order of the orbitals or charges.", "The electrons with a U may settle in several states, and this is the lowest that a search found in this cell.", "It isn't a half-metal: the minority spin has a gap of 0.72 eV, but the Fermi level lies 0.07 eV below it.", "The crystal comes out as a metal with its U, which suits insulators: a U favours moments, and an order of charges or orbitals that would open a gap can be missed.", "The ground state leaves out spin–orbit coupling, which is strong on Ru, and can change or remove the moments, and with them the order and any gap."]}}